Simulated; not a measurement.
{"conductor": "Rh (fcc)", "space_group": "Fm-3m (225)", "shape": "a free-standing (111) film", "atoms_in_the_bare_cut's_repeat": "Rh3", "cover_on_the_upper_face": "H", "nominal_thickness_nm_at_r²SCAN's_lattice": 0.66, "series": ["The (111) films of Rh (fcc), with H on the upper face", "Covers on the 0.66 nm (111) film of Rh (fcc)"], "about": "The ballistic conductance counts the channels that are open along the current, with the atoms at rest. It's the most that this perfect periodic structure could pass, with ideal contacts, and isn't a resistivity: a real line conducts far less once it's longer than a mean free path, and roughness can scatter its surface's states most.", "method": "Plane-wave PAW DFT in VASP, in r²SCAN, PBEsol and RPBE, at 450 eV, with the datasets H and Rh_pv, about 13 Å of vacuum and no dipole correction. The structure is r²SCAN's, and in PBEsol and RPBE it's scaled evenly to that method's own bulk volume, without being relaxed again. The self-consistent run, which gives the work function, has a Gaussian smearing of 0.06 eV, and k-points that span 60 Å or more. In its fixed potential we took the bands and their slopes at 1530 k-points in r²SCAN, on a mesh that is 3 times as fine near the Fermi level. Our own script then continued each level linearly across its cell of that mesh, found the chemical potential at 300 K, and averaged the number of open channels over the electrons' energies. The bulk's values are calculated likewise, along the same direction. The nominal thickness is that of a layer that holds the conductor's atoms at the bulk's mean volume for an atom. The adsorption energy is over the bare film and half of a molecule of H2, at 0 K and with no zero-point energy, so a negative one binds. 1 fΩ m² is 10⁻¹⁵ Ω m², and one quantum is 77.5 µS.", "structure_found_by": "It's a flat cut through the crystal. It keeps r²SCAN's bulk lattice along its plane, in the shortest repeat. PBEsol relaxed all its atoms, both as cut and from a shaken start with no symmetry. The shaken one ended no lower, to within 4 meV, so r²SCAN then relaxed the other. Longer repeats and other packings weren't searched, so it needn't be the lowest form, and a real film might reconstruct or break up. One H atom in each 2 of those repeats was then set on the upper face at 6 places in turn, and the whole film was shaken and relaxed in PBEsol. Those ended up to 0.32 eV apart, and r²SCAN relaxed the lowest, in any symmetry that it nearly had and that cost it no energy. It did the same for the next that was over 0.02 eV higher, and this is the lower of the two. Other coverages, other orders and starts beneath the face weren't tried. The cover has one atom in every 2 repeats of the bare film, or 8.0 per nm². It's perfectly ordered, so it changes the bands but scatters nothing. Its atoms lie 2.7 Å apart, in rows that are 4.7 Å apart and run at 60° to [10-1] and 30° to [1-21]. r²SCAN's relaxation has 0.1 eV of smearing, and k-points that span 40 Å or more. With those it also tried a start with parallel moments and one with mixed signs. The cell is 0.030 eV lower with moments, so it was relaxed again with them, and the other methods start from those. Each method's final run also started from larger moments, whose state is taken, with no further relaxation, if it's over 3 meV lower. Another magnetic order may be lower still.", "tests": "Our sums gave free electrons' exact conductance within 1% in one, two and three dimensions, but they can miscount at a node or a small gap, usually upwards, unless the mesh there is very fine. Several metals' bulk conductances are within about 1% of those that a second code, our DFT code, gave by another method, and CoSi's and CuAl2's within 3%. A finer mesh moved most tested bulks' by at most about 1%. In seven films, of Cu, Ru, Mo, NiAl, MoP, CoSi and NbAs, a cutoff of 600 eV, 5 Å more vacuum, denser k-points or a finer mesh for the bands moved r²SCAN's conductance by at most 1.1%, its excess energy by 0.4% and its work function by 0.03 eV (0.7%). ", "lab_check": "The conductance hasn't been checked against measurements. The work functions missed our check, on 24 clean faces of ten elements, in films of 1.5 nm or more, against Derry, Kern and Worth's recommended values (as arXiv:1902.07811 quotes them). On average r²SCAN's were 0.28 eV (5.9%) off, PBEsol's 0.20 eV (4.2%) and RPBE's 0.41 eV (8.7%), mostly too low, where our mark was 5%. Their changes between faces were 38 to 43% off, against a mark of 35%, though about 89% had the right sign.", "doubts": ["Some of these results are doubtful; see the notes after them."], "results": {"r²SCAN": {"ballistic_conductance_along": {"[10-1]": {"in_quanta_of_2e2_over_h_per_nm_of_width": 13.8, "per_area_of_the_cross_section_per_fOhm_m2": 1.63, "the_bulk's_per_fOhm_m2": 2.31, "over_the_bulk's": 0.703, "over_the_bare_film's": 0.774, "quanta_with_the_chemical_potential_shifted_by_eV": {"-0.2": 15.0, "-0.1": 14.7, "+0.1": 14.3, "+0.2": 14.2}, "percent_in_the_up_spin": 45, "conductivity_over_the_bulk's_if_all_states_had_one_lifetime": 0.501}, "[1-21]": {"in_quanta_of_2e2_over_h_per_nm_of_width": 14.3, "per_area_of_the_cross_section_per_fOhm_m2": 1.68, "the_bulk's_per_fOhm_m2": 2.31, "over_the_bulk's": 0.728, "over_the_bare_film's": 0.826, "quanta_with_the_chemical_potential_shifted_by_eV": {"-0.2": 15.3, "-0.1": 15.1, "+0.1": 14.8, "+0.2": 14.6}, "percent_in_the_up_spin": 45, "conductivity_over_the_bulk's_if_all_states_had_one_lifetime": 0.545}}, "density_of_states_at_the_chemical_potential_per_eV_and_atom_of_the_conductor": 1.37, "the_bulk's_density_of_states": 1.23, "mean_of_the_two_faces'_work_functions_eV": 5.16, "adsorption_energy_eV_per_atom": -0.52, "moments_in_the_atoms'_spheres_muB": {"least": 0.0, "most": 0.65, "sum": 3.13}}, "PBEsol": {"lengths_scaled_by": 0.9935, "ballistic_conductance_along": {"[10-1]": {"in_quanta_of_2e2_over_h_per_nm_of_width": 15.2, "per_area_of_the_cross_section_per_fOhm_m2": 1.8, "the_bulk's_per_fOhm_m2": 2.33, "over_the_bulk's": 0.776, "over_the_bare_film's": 0.851, "quanta_with_the_chemical_potential_shifted_by_eV": {"-0.2": 17.1, "-0.1": 16.2, "+0.1": 15.6, "+0.2": 15.2}, "conductivity_over_the_bulk's_if_all_states_had_one_lifetime": 0.478}, "[1-21]": {"in_quanta_of_2e2_over_h_per_nm_of_width": 15.4, "per_area_of_the_cross_section_per_fOhm_m2": 1.82, "the_bulk's_per_fOhm_m2": 2.32, "over_the_bulk's": 0.785, "over_the_bare_film's": 0.884, "quanta_with_the_chemical_potential_shifted_by_eV": {"-0.2": 17.3, "-0.1": 16.2, "+0.1": 15.8, "+0.2": 15.2}, "conductivity_over_the_bulk's_if_all_states_had_one_lifetime": 0.499}}, "density_of_states_at_the_chemical_potential_per_eV_and_atom_of_the_conductor": 1.62, "the_bulk's_density_of_states": 1.24, "mean_of_the_two_faces'_work_functions_eV": 5.18, "adsorption_energy_eV_per_atom": -0.63, "moments_in_the_atoms'_spheres_muB": "none"}, "RPBE": {"lengths_scaled_by": 1.0128, "ballistic_conductance_along": {"[10-1]": {"in_quanta_of_2e2_over_h_per_nm_of_width": 14.9, "per_area_of_the_cross_section_per_fOhm_m2": 1.73, "the_bulk's_per_fOhm_m2": 2.26, "over_the_bulk's": 0.764, "over_the_bare_film's": 0.844, "quanta_with_the_chemical_potential_shifted_by_eV": {"-0.2": 16.7, "-0.1": 15.8, "+0.1": 15.0, "+0.2": 14.2}, "conductivity_over_the_bulk's_if_all_states_had_one_lifetime": 0.462}, "[1-21]": {"in_quanta_of_2e2_over_h_per_nm_of_width": 15.0, "per_area_of_the_cross_section_per_fOhm_m2": 1.75, "the_bulk's_per_fOhm_m2": 2.26, "over_the_bulk's": 0.774, "over_the_bare_film's": 0.878, "quanta_with_the_chemical_potential_shifted_by_eV": {"-0.2": 17.0, "-0.1": 15.8, "+0.1": 15.3, "+0.2": 14.3}, "conductivity_over_the_bulk's_if_all_states_had_one_lifetime": 0.485}}, "density_of_states_at_the_chemical_potential_per_eV_and_atom_of_the_conductor": 1.84, "the_bulk's_density_of_states": 1.38, "mean_of_the_two_faces'_work_functions_eV": 4.93, "adsorption_energy_eV_per_atom": -0.29, "moments_in_the_atoms'_spheres_muB": "none"}}, "agreement_on_the_conductance_per_area": {"[10-1]": {"range_across_methods_as_percent_of_their_mean": 10, "it_is": "below the bulk's in every method"}, "[1-21]": {"range_across_methods_as_percent_of_their_mean": 8, "it_is": "below the bulk's in every method"}}, "inside_the_film": {"about": "In r²SCAN. The shares of the conductance along [10-1] weigh each state by its projections on the atoms' spheres, which favour d orbitals.", "layers": 3, "spacings_of_the_top_layers_in_the_bulk_and_here_A": [[2.197, 2.186], [2.197, 2.158]], "the_cover": {"atoms_per_nm2": 8.0, "height_over_the_conductor's_highest_atom_A": 0.94, "bonds_within_1.25_times_its_shortest_A": {"Rh": [1.82, 1.82, 1.87]}, "percent_of_the_conductance": 0.2}, "percent_of_the_conductance_by_layer_from_the_top": [["Rh2", 31.8], ["Rh2", 34.7], ["Rh2", 33.3]]}, "structure_in_r²SCAN": {"repeat_A": [[4.0353, 2.3298, 0.0], [-1.3451, 2.3298, 0.0]], "currents'_directions": {"[10-1]": [1.0, 0.0, 0.0], "[1-21]": [0.0, -1.0, 0.0]}, "atoms_A": [["Rh", 2.702, 1.567, 7.456], ["Rh", 1.354, 0.788, 9.606], ["Rh", 0.027, 0.022, 11.783], ["Rh", 4.035, 3.89, 7.451], ["Rh", 2.696, 3.117, 9.617], ["Rh", 1.326, 2.325, 11.813], ["H", 2.681, 1.555, 12.754]], "their_moments_muB": [0.6, 0.47, 0.48, 0.66, 0.56, 0.41, 0.0]}, "notes_on_the_results": {"doubts": ["It has moments in r²SCAN, unlike the bulk in these runs. r²SCAN tends to overestimate a metal's moments, so they may be too large or spurious.", "The methods differ by over half on the largest moment, which is part of their spread."]}, "run_times": ["r²SCAN relaxation of a bulk crystal, in VASP, 2 runs (1 atoms): 15 to 30 s each on 16 vCPUs (AMD EPYC).", "r²SCAN bands of a bulk crystal, in VASP (1 atoms): 231 s on 16 vCPUs (Intel Xeon).", "PBEsol relaxation of a bulk crystal, in VASP, 2 runs (1 atoms): 5 to 12 s each on 16 vCPUs (AMD EPYC).", "PBEsol bands of a bulk crystal, in VASP (1 atoms): 99 s on 16 vCPUs (AMD EPYC).", "RPBE relaxation of a bulk crystal, in VASP, 2 runs (1 atoms): 14 to 16 s each on 16 vCPUs (AMD EPYC).", "RPBE bands of a bulk crystal, in VASP (1 atoms): 103 s on 16 vCPUs (AMD EPYC).", "PBEsol relaxation of a film, in VASP, 10 runs (3 to 7 atoms): 28 to 882 s each on 16 vCPUs (AMD EPYC, Intel Xeon).", "r²SCAN relaxation of a film, in VASP, 5 runs (3 to 7 atoms): 98 to 879 s each on 16 vCPUs (AMD EPYC, Intel Xeon).", "r²SCAN single point of a film, in VASP, 8 runs (3 to 7 atoms): 114 to 1,665 s each on 16 vCPUs (AMD EPYC, Intel Xeon).", "r²SCAN bands of a film, in VASP, 2 runs (3 to 7 atoms): 680 to 9,541 s each on 16 vCPUs (AMD EPYC, Intel Xeon).", "r²SCAN single point of a bulk crystal, in VASP (1 atoms): 71 s on 16 vCPUs (Intel Xeon).", "PBEsol bands of a film, in VASP, 2 runs (3 to 7 atoms): 296 to 2,444 s each on 16 vCPUs (AMD EPYC).", "PBEsol single point of a bulk crystal, in VASP (1 atoms): 22 s on 16 vCPUs (AMD EPYC).", "RPBE bands of a film, in VASP, 2 runs (3 to 7 atoms): 202 to 4,950 s each on 16 vCPUs (AMD EPYC).", "RPBE single point of a bulk crystal, in VASP (1 atoms): 17 s on 16 vCPUs (AMD EPYC).", "r²SCAN relaxation of a molecule, in VASP, 2 runs (2 atoms): 26 to 31 s each on 16 vCPUs (AMD EPYC).", "r²SCAN single point of a molecule, in VASP (2 atoms): 12 s on 16 vCPUs (AMD EPYC).", "PBEsol single point of a film, in VASP, 2 runs (3 to 7 atoms): 37 to 375 s each on 16 vCPUs (AMD EPYC).", "PBEsol relaxation of a molecule, in VASP, 2 runs (2 atoms): 6 to 11 s each on 16 vCPUs (AMD EPYC, Intel Xeon).", "PBEsol single point of a molecule, in VASP (2 atoms): 7 s on 16 vCPUs (AMD EPYC).", "RPBE single point of a film, in VASP, 2 runs (3 to 7 atoms): 62 to 488 s each on 16 vCPUs (AMD EPYC).", "RPBE relaxation of a molecule, in VASP, 2 runs (2 atoms): 6 to 25 s each on 16 vCPUs (AMD EPYC).", "RPBE single point of a molecule, in VASP (2 atoms): 8 s on 16 vCPUs (AMD EPYC)."]}